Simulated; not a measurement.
{"material": "amorphous Si₄₆B₃₃H₂₁ at 2.183 g/cm³", "nominal_atomic_percent": {"B": 33.0, "H": 21.0, "Si": 46.0}, "how_its_cells_were_made": "Learned potentials (NEPs) cooled 6 melts of about 117 atoms (starting temperature 2200 to 2500 K) at 4.7 to 5.4 K/ps, at the stated density. Of several coolings of each, the amorphous one of lowest energy was annealed by the learned potential PET-MAD. The amorphous ones were 6 from NEP89. VASP, in r²SCAN+rVV10 without spin, then relaxed each glass's atoms at 0 K. Springs hindered gas molecules from forming while it was hot. The density is an input. So fast a quench leaves far more dangling bonds than a real film has, and the composition may really crystallise or unmix.", "cell": "Number 3 of 6. One cell's values scatter about the glass's.", "atoms_in_the_cell": {"B": 38, "H": 24, "Si": 53}, "structure": {"method": "A learned potential's quench, last relaxed in r²SCAN+rVV10 by our DFT code.", "cubic_cell_side_angstrom": 11.353, "positions_angstrom": {"B": [[0.33, 0.51, 3.64], [10.4, 0.67, 4.82], [7.01, 8.96, 10.82], [1.96, 6.68, 0.56], [1.33, 1.26, 6.26], [10.19, 2.33, 5.35], [3.42, 6.7, 10.78], [7.42, 8.64, 1.05], [8.14, 8.5, 3.76], [0.07, 3.29, 4.54], [8.54, 7.23, 4.92], [10.36, 7.77, 2.03], [2.46, 5.26, 10.96], [4.86, 4.9, 1.18], [2.63, 6.39, 2.21], [3.43, 4.83, 2.24], [1.81, 0.91, 4.51], [10.97, 1.12, 6.4], [10.73, 6.48, 3.2], [9.61, 9.13, 2.96], [3.33, 4.14, 0.65], [0.55, 0.0, 5.34], [0.27, 2.75, 6.26], [9.27, 6.37, 2.24], [4.99, 6.48, 0.38], [8.06, 10.08, 0.15], [1.0, 2.13, 3.43], [7.96, 6.83, 3.3], [9.24, 5.89, 3.96], [10.94, 8.18, 3.66], [4.24, 5.13, 10.87], [1.96, 5.06, 1.28], [8.91, 8.98, 8.42], [10.27, 7.02, 4.8], [4.45, 6.28, 2.19], [8.55, 7.98, 2.13], [10.63, 1.98, 3.69], [9.61, 8.66, 4.72]], "H": [[9.79, 9.39, 5.63], [10.45, 0.69, 7.38], [0.66, 10.21, 5.66], [10.76, 7.05, 10.63], [0.31, 5.79, 3.05], [1.51, 2.49, 2.42], [2.07, 6.83, 3.15], [3.23, 2.95, 0.58], [6.92, 6.28, 3.06], [1.74, 4.89, 10.08], [11.29, 4.41, 4.26], [7.91, 7.03, 5.91], [0.29, 11.07, 2.76], [0.93, 4.53, 1.55], [3.39, 7.36, 9.8], [6.38, 8.95, 1.61], [9.49, 11.19, 4.67], [9.81, 2.25, 2.87], [4.84, 4.69, 9.94], [3.45, 4.12, 3.2], [9.08, 4.77, 4.32], [9.81, 8.57, 7.75], [10.98, 6.58, 5.75], [0.72, 8.64, 3.86]], "Si": [[5.49, 1.9, 7.69], [1.96, 2.8, 5.09], [8.43, 5.37, 0.74], [0.2, 7.72, 0.37], [8.06, 0.23, 5.52], [7.15, 3.67, 7.22], [5.8, 4.59, 5.32], [11.14, 3.05, 9.72], [9.33, 1.48, 0.86], [8.11, 2.96, 9.41], [8.84, 10.71, 1.88], [0.13, 2.1, 0.47], [6.77, 0.18, 11.16], [3.46, 10.17, 10.26], [3.25, 6.36, 5.25], [6.66, 4.03, 1.57], [6.44, 0.15, 8.86], [7.12, 10.82, 3.53], [3.44, 6.64, 7.61], [10.99, 6.27, 7.55], [7.58, 7.42, 8.9], [3.38, 1.09, 10.86], [3.54, 2.3, 8.92], [4.44, 0.03, 6.61], [3.22, 10.1, 1.49], [8.81, 5.6, 8.08], [5.77, 9.46, 6.46], [2.86, 4.36, 8.06], [0.25, 9.83, 10.68], [5.45, 7.77, 7.97], [5.49, 9.41, 9.6], [3.7, 0.34, 4.47], [2.08, 8.29, 5.23], [8.23, 2.56, 5.48], [5.86, 8.82, 4.26], [2.44, 0.53, 7.75], [0.59, 4.07, 7.73], [7.32, 2.39, 0.15], [1.5, 8.0, 7.5], [6.7, 3.08, 3.73], [1.47, 0.13, 0.48], [6.89, 6.94, 11.19], [9.42, 10.14, 9.99], [3.58, 7.82, 1.11], [5.43, 1.15, 3.21], [1.63, 9.92, 8.84], [4.89, 0.37, 1.1], [9.53, 4.69, 10.14], [3.57, 4.17, 5.86], [3.6, 9.53, 3.82], [5.23, 6.59, 4.03], [7.77, 10.25, 7.4], [9.67, 1.15, 9.78]]}}, "density": {"method": "It's an input.", "g_per_cm3": 2.18}, "pressure": {"method": "The static pressure at that density, in r²SCAN+rVV10 by our DFT code.", "known_error": "It was within 1.5 GPa of VASP's in 19 films. It depends on the quench, and isn't a prediction of a deposited film's stress.", "gpa": 3.2}, "thermal_conductivity": {"method": "Calculated by the harmonic theory of Allen and Feldman, in r²SCAN+rVV10 without spin, by our plane-wave PAW DFT code. That relaxed the cell's atoms again at its volume, to 0.003 eV/Å, and found its force constants by perturbation theory, at 500 eV and the k-point (¼, ¼, ¼). They were interpolated to 4×4×4 wavevectors. The long-ranged forces of the Born charges are left out in this cell, where the filled and empty levels at that k-point, which may be a defect's, lie within 0.5 eV, and the levels there are smeared by 0.05 eV. A mode's diffusivity sums its couplings to the others by the heat flux, and we gave that sum's delta function a Gaussian's standard deviation of 1.5 meV, which is four spacings of the lower half of the modes. The modes have Bose–Einstein statistics, and the structure is frozen at every temperature. Anharmonicity, the long free paths of sound waves, any electrons' heat and a film's interfaces are left out.", "known_error": "It failed its check, and can read far too low. For 17 films of silicon nitride, silicon and carbon at room temperature, it gave a median 0.7 of the measured value, and 0.4 to 1.0 for eight in ten. It told them apart no better than one constant does. Hydrogenated silicon came out at a third of the measured value, and a bulk diamond-like carbon at under a tenth. Three carbon films read 0.8 to 1.5 at room temperature, and 0.4 to 0.9 at 100 K.", "cautions": ["Some of these results are doubtful; see the notes after them."], "at_300_k_w_per_m_k": 0.534, "along_x_y_and_z_at_300_k_w_per_m_k": [0.558, 0.532, 0.513], "by_temperature_w_per_m_k": {"100 K": 0.332, "150 K": 0.424, "200 K": 0.478, "250 K": 0.512, "300 K": 0.534, "400 K": 0.561, "500 K": 0.576, "600 K": 0.585}, "notes_on_the_results": {"cautions": ["In this cell, halving or doubling the Gaussian changes the value at 100 K by 14%."]}}, "run_times": ["r²SCAN+rVV10 relaxation, perturbation theory and Allen–Feldman sums in our DFT code (115 atoms): 566 s on 16 vCPUs (AMD EPYC)."]}